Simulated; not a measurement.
{"material": "amorphous Si₄O₅N₂", "defect": "electrons trapped by the film itself, singly and as a closed-shell pair", "method": "These results are calculated by density functional theory, in the hybrid HSE06 unless a key names another functional. The film is modelled by 6 periodic cells, with no surface, which were chosen from 32 for a low energy, a wide gap and few dangling bonds. First learned NEP potentials quenched them from the melt at about 4 K/ps and a chosen density, with springs against gas molecules, and the learned PET-MAD-S 1.6 annealed those. r²SCAN then aged each by keeping whichever of over 100 local disturbances lowered it, and r²SCAN+rVV10 relaxed it to zero stress. Plain r²SCAN then relaxed its atoms once more. Each site is one cell, with the deepest trap that was found in it at each charge. A pair can lie elsewhere than a single carrier, or switch several bonds, so U needn't be one trap's. Our plane-wave PAW DFT code relaxed each charge at fixed volume and spin, first in r²SCAN (500 eV) from distorted starts and from the neighbouring charges' structures, and then in HSE06 (450 eV) from the best of those, at the k-point (¼, ¼, ¼), with Γ too for the band edges. Spin–orbit coupling and zero-point motion are left out. Charged cells have Kumagai and Oba's correction, and vertical levels that of Gake et al., both in our own code, with the film's dielectric constants from perturbation theory in r²SCAN, at Γ in one to three of its cells.", "known_error": "In our tests, mostly on vacancies, H and main-group guests in oxides and nitrides, a site's thermodynamic level in HSE06 moved by 0.05 eV in VASP at the same structures (root mean square), by 0.2 in a cell four times as large, and by 0.2 with 60% more starts, which moved a mean of six sites by 0.1. Most hardly moved, and a few by 1 eV or more. Those starts moved HSE06's vertical levels by 0.4 eV, and formation energies in both HSE06 and r²SCAN by 0.2, apart from two sites in Si₃N₄. Where we compared them, HSE06's gaps of such cells lay from about 1.5 eV under measured ones (SiO₂ and AlN) to about 1 over (Nb₂O₅), so whether a level near an edge is in a real film's gap isn't settled.", "check_against_measurements": "We found no measured level of an identified defect in an amorphous nitride. In HSE06, eleven vertical levels in amorphous oxides were 0.9 eV from measured absorption, photoemission and detrapping energies (root mean square), which misses our bar of 0.6, though an absorption also has the attraction that these leave out. The error in a change was 1.2 eV, against 2.1 for predicting none. HSE06's thermodynamic levels in two silicate glasses failed against redox potentials in melts: under 80% of pairs were in order, and changes were worse than predicting none. A melt compensates each charge and these cells don't, and the errors follow the defect's charge, by about 1 eV for each unit.", "warnings": ["Some of these results are doubtful; see the notes after them."], "definitions": "A level is the Fermi level at which two relaxed charges are equal in energy, whatever barrier lies between them. A vertical level keeps the atoms of its first charge, and has no attraction between electron and hole. Each method's edges are its own highest filled and lowest empty levels of the same cell with nothing added. They can be tail states, and they and the film's own traps can lie on the miscoordinated atoms that a fast quench leaves. U is the level at which a charge gains an electron less that at which it loses one. A carrier counts as spread if under about half of it lies in a sphere of 15 atoms' volume. So small a cell can't hold a shallow, hydrogen-like state. A state with no unpaired electron is spin-restricted. Each method has its own state of each charge, which is the lowest that it found, except that one with a spread carrier has to be 0.7 eV lower to count. Charges that weren't tried can be lower, as the film itself can trap further carriers. A bond is any contact within 0.45 Å of the covalent radii's sum that no third atom bridges at over 80°. An atom's spin or share is that in its Voronoi cell.", "charges_tried": ["0", "−1", "−2"], "site": "2 of 6", "the_host_cells_atoms_by_number_of_bonds_in_r2scan": {"N": {"3": 20}, "O": {"2": 50}, "Si": {"4": 40}}, "structure_before_relaxing_made_from_the_r2scan_host": {"lattice_angstrom": [[11.634, -0.256, 0.171], [-0.246, 10.845, -0.217], [0.17, -0.221, 11.274]], "positions_angstrom": {"N1": [8.32, 10.47, 7.7], "N2": [6.98, 2.44, 10.48], "N3": [9.08, 9.71, 2.35], "N4": [3.96, 1.21, 9.97], "N5": [8.33, 8.08, 0.65], "N6": [2.62, 1.89, 1.25], "N7": [1.81, 10.09, 5.14], "N8": [1.41, 1.36, 3.61], "N9": [5.89, -0.08, 9.21], "N10": [10.74, 10.32, 4.77], "N11": [5.42, 3.19, 5.36], "N12": [10.48, 3.26, 8.0], "N13": [1.07, 9.55, 2.85], "N14": [8.21, -0.28, 4.99], "N15": [11.22, 9.08, 0.45], "N16": [10.86, 7.43, 2.22], "N17": [5.6, 4.95, 9.58], "N18": [10.18, 1.37, 3.58], "N19": [5.34, 3.08, 8.09], "N20": [-0.11, 7.8, 4.72], "O21": [5.24, 10.31, 4.9], "O22": [11.15, 0.43, 7.83], "O23": [4.52, 2.61, 2.85], "O24": [7.87, 3.74, 8.15], "O25": [1.38, 0.36, 10.49], "O26": [5.9, 7.86, 4.61], "O27": [11.75, 2.07, 5.91], "O28": [9.12, 4.36, 5.88], "O29": [1.71, 5.86, 5.17], "O30": [5.25, 1.02, 0.85], "O31": [6.88, 5.55, 5.53], "O32": [10.81, 0.75, 0.96], "O33": [8.95, 2.41, 1.3], "O34": [11.31, 6.09, 7.1], "O35": [4.63, 5.37, 6.89], "O36": [10.32, 8.5, 7.99], "O37": [0.43, 4.8, 9.52], "O38": [9.09, 1.88, 6.39], "O39": [10.16, 10.27, 9.82], "O40": [7.41, 8.49, 9.22], "O41": [11.44, 5.17, 3.67], "O42": [3.54, 6.33, 0.11], "O43": [1.93, 2.99, 10.53], "O44": [6.6, 1.35, 3.65], "O45": [4.68, 5.6, 4.21], "O46": [3.8, 8.44, 5.98], "O47": [1.3, 2.67, 8.06], "O48": [5.39, 4.92, 1.01], "O49": [9.62, 3.59, 10.44], "O50": [6.78, 3.88, 3.09], "O51": [9.83, 5.87, 9.06], "O52": [6.67, 6.44, 2.63], "O53": [2.02, 3.88, 3.31], "O54": [6.73, 1.18, 6.71], "O55": [2.93, 9.96, 7.92], "O56": [6.09, 7.11, 11.06], "O57": [4.26, 7.54, 2.4], "O58": [2.06, 6.27, 2.49], "O59": [3.76, 0.11, 2.95], "O60": [8.78, 6.82, 6.79], "O61": [7.9, 4.72, 0.89], "O62": [6.95, 9.66, 11.48], "O63": [6.14, 9.01, 7.02], "O64": [4.24, 1.04, 7.07], "O65": [9.13, 6.36, 4.19], "O66": [6.45, 9.67, 2.68], "O67": [0.09, 3.08, 1.82], "O68": [2.95, 4.62, 8.71], "O69": [2.01, 8.18, 0.84], "O70": [1.51, 8.06, 6.86], "Si71": [2.51, 9.27, 6.49], "Si72": [5.29, 8.89, 5.67], "Si73": [1.54, 2.6, 2.43], "Si74": [11.56, 1.11, 4.63], "Si75": [6.72, -0.16, 4.16], "Si76": [0.34, 9.4, 4.43], "Si77": [10.49, 4.37, 9.31], "Si78": [3.0, 7.06, 1.46], "Si79": [7.26, 8.17, 10.78], "Si80": [9.61, -0.23, 3.99], "Si81": [10.37, 1.9, 1.97], "Si82": [0.77, 6.97, 5.93], "Si83": [4.51, 4.57, 8.3], "Si84": [0.61, 8.67, 1.5], "Si85": [8.27, 3.31, 0.14], "Si86": [5.83, 2.75, 3.75], "Si87": [5.39, 4.93, 5.53], "Si88": [6.72, 4.99, 1.93], "Si89": [8.46, 5.8, 5.57], "Si90": [2.5, 1.51, 10.84], "Si91": [2.34, -0.09, 3.72], "Si92": [1.65, 3.8, 9.18], "Si93": [5.25, 5.72, 11.05], "Si94": [8.2, 0.55, 6.51], "Si95": [1.43, 5.33, 3.64], "Si96": [11.58, -0.48, 11.16], "Si97": [4.25, 0.28, 8.54], "Si98": [6.59, 3.53, 9.15], "Si99": [11.54, 2.0, 7.51], "Si100": [5.68, 1.1, 10.53], "Si101": [7.59, 9.44, 1.58], "Si102": [9.94, 10.1, 8.23], "Si103": [10.06, 6.89, 7.78], "Si104": [6.86, 9.72, 8.29], "Si105": [9.06, 3.33, 7.1], "Si106": [5.33, 6.9, 3.45], "Si107": [5.42, 2.12, 6.72], "Si108": [4.08, 1.36, 1.93], "Si109": [10.67, 6.61, 3.7], "Si110": [9.84, 8.48, 1.32]}}, "gap_in_hse06_ev": 5.33, "gap_in_r2scan_ev": 4.35, "levels": [{"charges": "0/−1", "above_valence_edge_in_hse06_ev": 4.3, "below_conduction_edge_in_hse06_ev": 1.03, "above_valence_edge_in_r2scan_ev": 3.53}, {"charges": "−1/−2", "above_valence_edge_in_hse06_ev": 3.64, "below_conduction_edge_in_hse06_ev": 1.68, "above_valence_edge_in_r2scan_ev": 2.99}, {"charges": "0/−2", "above_valence_edge_in_hse06_ev": 3.97, "below_conduction_edge_in_hse06_ev": 1.36, "above_valence_edge_in_r2scan_ev": 3.26}], "vertical_levels": [{"from_charge": "−1", "to_charge": "0", "above_valence_edge_in_hse06_ev": 1.78, "below_conduction_edge_in_hse06_ev": 3.55}, {"from_charge": "−1", "to_charge": "−2", "above_valence_edge_in_hse06_ev": 5.97, "below_conduction_edge_in_hse06_ev": -0.65, "notes_on_hse06": ["Here it lies within the conduction band."]}], "u_by_charge_in_hse06_ev": {"−1": -0.66}, "states_in_hse06": [{"charge": "0", "unpaired_electrons": 0, "lowest_of_the_charges_tried_at_fermi_levels": "below 3.97 eV", "unpaired_electrons_tried_in_either_method": [0], "starts": {"HSE06": 1, "r²SCAN": 5}, "largest_force_ev_per_angstrom": 0.034}, {"charge": "−1", "unpaired_electrons": 1, "carriers": "bound", "correction_included_in_hse06_ev": 0.37, "atoms_with_most_spin": [{"atom": "Si100", "spin": 0.62, "bonds": "O at 1.65, N at 1.77, N at 1.79 Å"}], "other_minima": [{"uncorrected_energy_over_this_in_hse06_ev": 0.12, "unpaired_electrons": 1}, {"uncorrected_energy_over_this_in_hse06_ev": 0.54, "unpaired_electrons": 1}, {"uncorrected_energy_over_this_in_hse06_ev": 0.67, "unpaired_electrons": 1}, {"uncorrected_energy_over_this_in_hse06_ev": 1.17, "unpaired_electrons": 1}], "unpaired_electrons_tried_in_either_method": [1], "starts": {"HSE06": 6, "r²SCAN": 11}, "largest_force_ev_per_angstrom": 0.017, "relaxed_positions_of_atoms_that_moved_over_0.15_angstrom": {"N2": [7.6, 3.04, 10.46], "N4": [3.77, 1.06, 9.94], "N9": [5.69, -0.27, 9.12], "N17": [5.71, 5.1, 9.53], "N19": [5.54, 3.1, 8.17], "O24": [7.9, 4.06, 7.95], "O25": [1.21, 0.43, 10.52], "O28": [9.28, 4.39, 5.81], "O30": [5.01, 0.66, 0.82], "O32": [10.62, 0.75, 0.98], "O33": [9.11, 2.72, 1.39], "O37": [0.67, 4.98, 9.27], "O48": [5.6, 4.99, 0.92], "O49": [10.18, 4.01, 10.74], "O51": [9.95, 6.0, 9.05], "O55": [2.76, 10.02, 7.81], "O61": [8.22, 5.05, 1.14], "O68": [3.11, 4.5, 8.66], "Si77": [10.7, 4.54, 9.32], "Si83": [4.67, 4.56, 8.3], "Si85": [8.64, 3.75, 0.2], "Si88": [6.85, 5.07, 1.94], "Si97": [4.11, 0.27, 8.46], "Si98": [6.84, 3.73, 9.19], "Si100": [5.43, 0.84, 10.51]}}, {"charge": "−2", "unpaired_electrons": 0, "carriers": "bound", "lowest_of_the_charges_tried_at_fermi_levels": "above 3.97 eV", "correction_included_in_hse06_ev": 0.97, "shortest_new_or_shortened_unbridged_contacts_between_the_films_cations": ["Si85–Si109 at 2.37 Å"], "unpaired_electrons_tried_in_either_method": [0], "starts": {"HSE06": 1, "r²SCAN": 39}, "largest_force_ev_per_angstrom": 0.024, "relaxed_positions_of_atoms_that_moved_over_0.15_angstrom": {"N2": [6.47, 2.24, 10.42], "N4": [3.74, 1.07, 9.9], "N8": [1.52, 1.38, 3.79], "N9": [5.7, -0.26, 9.15], "N12": [10.46, 3.29, 8.33], "N15": [11.21, 9.27, 0.57], "N18": [10.31, 1.35, 3.68], "N19": [5.31, 3.15, 7.95], "O22": [11.08, 0.46, 8.0], "O23": [4.59, 2.43, 2.71], "O24": [7.83, 3.68, 8.43], "O25": [1.09, 0.65, 10.57], "O27": [11.72, 2.07, 6.08], "O28": [9.12, 4.32, 6.14], "O30": [5.04, 0.62, 0.73], "O31": [6.95, 5.44, 5.41], "O32": [10.36, 0.9, 0.94], "O33": [9.36, 3.11, 1.8], "O35": [4.74, 5.47, 6.79], "O37": [0.67, 5.04, 9.34], "O38": [9.11, 1.9, 6.68], "O39": [10.03, 10.19, 9.89], "O41": [11.53, 4.98, 3.48], "O43": [2.09, 3.15, 10.54], "O49": [10.28, 4.3, 10.96], "O53": [2.18, 3.87, 3.27], "O55": [2.8, 9.9, 7.87], "O60": [8.82, 6.84, 6.63], "O61": [7.92, 5.02, 0.88], "O63": [6.22, 8.89, 7.0], "O65": [9.17, 6.01, 4.05], "O67": [0.3, 2.91, 1.82], "O68": [3.01, 4.67, 8.51], "O70": [1.59, 7.87, 6.85], "Si73": [1.7, 2.52, 2.52], "Si74": [11.64, 1.1, 4.79], "Si77": [10.7, 4.62, 9.43], "Si81": [10.46, 2.0, 2.12], "Si83": [4.58, 4.65, 8.18], "Si85": [9.46, 4.61, 1.17], "Si92": [1.77, 3.88, 9.14], "Si96": [11.36, -0.32, 11.27], "Si97": [4.12, 0.2, 8.48], "Si98": [6.42, 3.38, 9.26], "Si99": [11.49, 2.02, 7.69], "Si100": [5.45, 0.95, 10.46], "Si105": [9.03, 3.35, 7.41], "Si108": [4.06, 1.15, 1.87], "Si109": [10.37, 5.94, 2.9]}}], "notes_on_the_results": {"warnings": ["HSE06 often shares a hole between two O in silica, as at five of our six sites of Al there, where spin resonance finds it on one."]}}